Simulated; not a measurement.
{"formula": "Y2TiMnSi2", "space_group": "P-4m2", "property": "plasma frequency and Fermi velocity", "method": {"name": "r²SCAN", "program": "The DFT code and BoltzTraP2 26.3.1", "known_error": "In our tests on 28 metals, its plasma frequencies missed the measured ones by 13% in the median and were mostly too high, most of all in the magnets Fe and FeSn, at 1.7 and 2.6 times the measured."}, "notes": ["BoltzTraP2 interpolated the bands from 168 irreducible k-points. The sums over the Fermi surface are at 300 K, without spin–orbit coupling. The plasma frequency is Drude's, unscreened. All electrons are taken to have one mean free path λ, which isn't calculated. Correlations that make electrons heavier are left out.", "These are the figures of the magnetic order that is given, and can change much with that order.", "The remaining notes are on the crystal's structure and ground state.", "r²SCAN can give a metal moments that are too large, or that the real one lacks, and can choose the wrong order."], "values": {"plasma_frequency_eV": 2.09, "rms_fermi_velocity_1e5_m_per_s": 2.79, "resistivity_times_mean_free_path_1e-16_ohm_m2": 33.5, "lowest_plasma_frequency_eV": 1.39, "highest_plasma_frequency_eV": 2.36, "resistivity_times_mean_free_path_along_best_axis_1e-16_ohm_m2": 26.8, "resistivity_times_mean_free_path_along_worst_axis_1e-16_ohm_m2": 67.5, "spin_polarisation_of_current_percent": -63}, "structure": {"cell": {"a": 4.023, "c": 7.402}, "sites": [["Y", "2g", 0, 0.5, 0.344], ["Ti", "1a", 0, 0, 0], ["Mn", "1b", 0.5, 0.5, 0], ["Si", "2g", 0, 0.5, 0.7709]], "relaxed_in": "r²SCAN", "starting_structure": "a calculated one from the Open Quantum Materials Database"}, "ground_state": {"method": "r²SCAN", "program": "dft", "energy_above_hull_meV_per_atom": 0, "magnetic_order": "ferrimagnetic"}, "notes_on_the_results": {"notes": ["The plasma frequency is 2.36 eV in the ab plane and 1.39 along c, with a root mean square of 2.09.", "The resistivity times λ is 26.8 × 10⁻¹⁶ Ω m² in the ab plane and 67.5 along c, with a harmonic mean of 33.5.", "The mean plasma frequency is 0.90 eV for the majority spin and 1.88 eV for the minority spin, which add in squares. In these sums the two spins have 0.06 and 0.37 states per eV and atom, with root-mean-square velocities of 3.24 and 2.71 × 10⁵ m/s. With one relaxation time, the current's spin polarisation is 63%, in favour of the minority spin."]}, "run_times": {"this_property": ["r²SCAN single point with band energies (6 atoms, 720 k-points, bands at 72 k-points, spin-polarised): 56 s on 4 vCPUs (AMD EPYC).", "r²SCAN single point with band energies, 2 runs (6 atoms, 720 k-points, spin-polarised): 16 s (bands at 168 k-points) and 26 s (bands at 320 k-points) on 16 vCPUs (AMD EPYC).", "BoltzTraP2, band interpolation and Boltzmann transport, 2 runs (6 atoms, 8 bands): 5 s (72 irreducible k-points) and 5 s (168 irreducible k-points) on 4 vCPUs (AMD EPYC).", "Together these used 16 vCPU-minutes."]}}